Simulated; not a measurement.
{"molecule": "IrF2(NH2)", "what": "The cross section and rate for the ionisation of amidodifluoroiridium by electrons, with its polarisability, in the gas", "formula": "H2F2IrN", "ligands": {"NH2": "amido"}, "about": "Each species is calculated as one molecule in vacuum, in its lowest form found. Molecules are chosen to fill series, and some have never been made.", "series": ["The ions of MF2(NH2), in the gas", "The ions of IrF2X, in the gas", "The ions of IrFₙ(NH2), in the gas", "The ions of IrF₃₋ₙ(NH2)ₙ, in the gas"], "method": {"structure": "The lowest form found of the neutral, a singlet, from starts that the learned potential OrbMol-v2 proposed. It was relaxed in ωB97X-D3(BJ), in PySCF.", "cross_section": "The binary-encounter-Bethe (BEB) model of Kim and Rudd (Phys. Rev. A 50, 3954), a formula with no fitted constant, on the binding and kinetic energies of Hartree–Fock orbitals from PySCF 2.15.1. Those are in def2-TZVP. The level with the largest share (100%) of the orbital that ωB97X-D3(BJ)'s ion lacks is moved to ωB97M-V's vertical ionisation energy, as is any that lies above that, and the others keep Hartree–Fock's energies, which are often too deep. The rates depend strongly on those levels, so they're rougher than the peak. It's the total over all the ions that a collision gives, but leaves out excitation followed by autoionisation. Orbitals of like energies are listed together. Atoms beyond Ne have that basis uncontracted, and SBKJC core potentials, after Huo and Kim (Chem. Phys. Lett. 319, 576). Ionisation from those cores is left out.", "on_G₀W₀'s_levels": "The same sum, on ωB97X-D3(BJ)'s orbitals in that basis, with their binding energies from PySCF's G₀W₀ (density-fitted, by analytic continuation), and with no level moved. Each estimates a band of the photoelectron spectrum, without spin–orbit coupling, though beyond about 20 eV a real band often breaks up into satellites. Levels that DFT puts deeper than 40 eV only keep DFT's energies, and are marked so. A level's make-up is Löwdin's, in the free atoms' orbitals.", "dipole_and_polarisability": "ωB97M-V without its VV10 term, in PySCF, with all electrons in x2c-TZVPPall and diffuse functions. The polarisability is the electronic part alone, from the dipole in small static fields."}, "checks_against_measurements": ["On 1 measured peak cross section of a transition metal's compound, BEB on Hartree–Fock's levels is off by 0.30 Å² (2.0%), but that is too few to judge. BEB on G₀W₀'s levels is off by 9.7%.", "The rates, and the cross sections away from the peak, aren't checked.", "On 23 measured first photoelectron bands of transition metals' compounds (mostly closed shells), G₀W₀ is off by a mean of 0.25 eV (2.6%) and at most 0.7 eV, which passes the limit of 5% that was set beforehand. Their deeper levels aren't checked.", "On 16 measured polarisabilities (of hydrides, halides, three metallocenes and OsO4), ωB97M-V is off by a mean of 0.31 Å³ (3.6%), which passes the limit of 6% that was set beforehand, as do its trends. It had no case like this one, so this counts as unchecked."], "doubts": ["Some of these results are doubtful; see the notes after them."], "vertical_ionisation_energy_eV": {"ωB97M-V": 9.16, "PBE0-D3(BJ)": 9.05, "r²SCAN-D4": 8.77, "B2GP-PLYP-D3(BJ)": 9.21, "CCSD(T)": 9.13}, "Hartree–Fock_orbitals_[binding_eV,kinetic_eV,electrons]": [[10.5, 50.0, 2], [11.5, 74.9, 2, "moved to the ionisation energy"], [12.1, 64.9, 2], [13.3, 46.9, 2], [16.7, 79.0, 4], [17.5, 81.1, 2], [18.3, 75.5, 4], [18.7, 53.4, 2], [18.8, 75.8, 2], [20.3, 37.2, 2], [32.4, 52.9, 2], [41.9, 105.9, 4], [68.8, 60.3, 6], [116.4, 45.9, 2], [425.5, 601.9, 2], [714.9, 1013.5, 4]], "BEB_cross_section_Å²": {"10 eV": 0.0745, "12 eV": 0.394, "15 eV": 1.16, "20 eV": 2.63, "30 eV": 5.54, "50 eV": 8.32, "70 eV": 9.28, "100 eV": 9.55, "200 eV": 8.3, "500 eV": 5.27, "1000 eV": 3.3}, "its_peak": {"eV": 95, "Å²": 9.55}, "BEB_rate_coefficient_for_Maxwellian_electrons_m³_per_s": {"kT = 2 eV": {"value": 2.1e-16, "with_the_methods'_highest_and_lowest_ionisation_energies": [2e-16, 2.4e-16]}, "kT = 3 eV": {"value": 1.6e-15, "with_the_methods'_highest_and_lowest_ionisation_energies": [1.6e-15, 1.8e-15]}, "kT = 5 eV": {"value": 1e-14, "with_the_methods'_highest_and_lowest_ionisation_energies": [1e-14, 1.1e-14]}, "kT = 10 eV": {"value": 5.6e-14, "with_the_methods'_highest_and_lowest_ionisation_energies": [5.6e-14, 5.8e-14]}}, "on_G₀W₀'s_levels": {"G₀W₀_levels_[binding_eV,kinetic_eV,electrons,make-up]": [[9.0, 47.8, 2, "72% Ir 5d, 23% Ir 6s"], [9.1, 75.6, 2, "77% Ir 5d, 22% F 2p"], [9.8, 64.1, 2, "86% Ir 5d"], [12.5, 54.6, 2, "70% N 2p, 23% F 2p"], [14.6, 81.1, 4, "92% F 2p"], [14.8, 80.8, 2, "92% F 2p"], [15.3, 74.8, 2, "77% F 2p, 22% Ir 5d"], [16.5, 74.6, 4, "68% F 2p, 20% Ir 5d"], [17.1, 52.4, 2, "49% N 2p, 30% Ir 5d"], [18.8, 37.6, 2, "65% N 2p, 27% H 1s"], [28.3, 53.9, 2, "64% N 2s, 27% H 1s"], [35.8, 107.1, 4, "92% F 2s"], [59.6, 60.8, 2, "100% Ir 5p", "DFT's"], [62.0, 60.5, 4, "98% Ir 5p", "DFT's"], [104.4, 46.9, 2, "98% Ir 5s", "DFT's"], [394.4, 601.4, 2, "100% N 1s", "DFT's"], [673.5, 1012.9, 4, "100% F 1s", "DFT's"]], "BEB_cross_section_Å²": {"10 eV": 0.226, "12 eV": 0.861, "15 eV": 1.89, "20 eV": 4.08, "30 eV": 7.42, "50 eV": 10.4, "70 eV": 11.4, "100 eV": 11.5, "200 eV": 9.81, "500 eV": 6.14, "1000 eV": 3.82}, "its_peak": {"eV": 88, "Å²": 11.6}, "BEB_rate_coefficient_for_Maxwellian_electrons_m³_per_s": {"kT = 2 eV": 4e-16, "kT = 3 eV": 2.8e-15, "kT = 5 eV": 1.6e-14, "kT = 10 eV": 7.8e-14}, "agreement": "Its first level, at 9.03 eV, is 3% below ωB97M-V's vertical ionisation energy without its spin–orbit shift. Its peak is 21% above that on Hartree–Fock's levels, and its rate at kT = 3 eV is 73% above theirs."}, "in_ωB97M-V": {"dipole_moment_D": 4.0, "mean_polarisability_Å³": 7.08}, "atoms_in_ωB97X-D3(BJ)_Å": "Ir 0.000 0.000 0.000; F -0.641 0.537 -1.647; F 1.743 -0.408 0.453; N -1.209 -0.142 1.311; H -1.438 0.635 1.922; H -1.710 -1.004 1.494", "notes_on_the_results": {"doubts": ["In the reference determinant of B2GP-PLYP-D3(BJ), IrF2(NH2)⁺ at the neutral's structure is a mixture of spins (⟨S²⟩ is 0.92, against 0.75 for a pure doublet), which makes B2GP-PLYP-D3(BJ) less sure."]}, "run_times": ["ωB97X-D3(BJ) relaxations of a neutral species, with its vibrations, and its single points in four functionals and with spin–orbit coupling, and its ions at that structure, its Hartree–Fock orbitals and its dipole in small fields, in PySCF (6 atoms): 937 s on 4 vCPUs (AMD EPYC).", "ωB97X-D3(BJ) single points of a neutral and its cation, with the neutral's Hartree–Fock orbitals and G0W0 levels, in PySCF (6 atoms): 31 s on 4 vCPUs (Intel Xeon)."]}